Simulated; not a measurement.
{"formula": "Ru5IrGa6", "space_group": "Immm", "property": "orbital make-up of the electronic states", "method": {"name": "r²SCAN, with Löwdin's projections of the states", "program": "our DFT code", "known_error": "In our tests on 61 crystals, our DFT code and VASP agreed within 0.05 eV on a centre and 1 point on a share nine times in ten, but another choice of orbitals often changes a share by 10 to 60% of itself, and typically moves a centre by 0.1 eV, or by 0.3 for an early metal's d and 0.7 for a metal's p."}, "notes": ["Our DFT code projects the states on free atoms' orbitals, made orthogonal by Löwdin's method, and our own script averages over energy, so counts and shares are approximate.", "A shell's centre is the mean energy of the middle 80% of its filled states, over all its element's atoms, and its marks are the means around their 10% and 90% points. Its count includes its share of the bonds, so a formally empty shell has one too.", "Energies are from the Fermi level, and states are counted down to −12 eV, or −17 for Ga 4s and Ga 4p. A shell may have gaps between its marks, so its centre is a mean and needn't be a level. Weight in a distant band can pull a mark far out, and the centre too.", "Densities of states are of both spins, and are converged to about 5%, except beside narrow peaks and in dips. Those at the Fermi level are averaged over about 0.1 eV, so beside a steep edge they take in its tail.", "The rest of the states lies in shells that aren't named, such as most elements' outer s, or in no orbital, as between the atoms. Most metals' empty p shells aren't projected on, so their neighbours' counts and shares take in part of that weight.", "These states are calculated without spin–orbit coupling, which would split Ir 5d."], "structure": {"cell": {"a": 4.245, "b": 6, "c": 12.735}, "sites": [["Ru", "2a", 0, 0, 0], ["Ru", "4i", 0, 0, 0.3353], ["Ru", "4j", 0.5, 0, 0.1674], ["Ir", "2d", 0.5, 0, 0.5], ["Ga", "4h", 0, 0.2539, 0.5], ["Ga", "8l", 0, 0.248, 0.1678]], "relaxed_in": "r²SCAN", "starting_structure": "a calculated one from the Alexandria database"}, "values": {"filled_shells": {"Ru 4d": {"electrons_per_atom": 7.5, "centre_eV": -2.05, "lower_mark_eV": -5.1, "upper_mark_eV": -0.4}, "Ir 5d": {"electrons_per_atom": 8.1, "centre_eV": -2.84, "lower_mark_eV": -5.6, "upper_mark_eV": -0.8}, "Ga 4s": {"electrons_per_atom": 0.9, "centre_eV": -7.59, "lower_mark_eV": -9.8, "upper_mark_eV": -4.8}, "Ga 4p": {"electrons_per_atom": 2.0, "centre_eV": -4.15, "lower_mark_eV": -8.2, "upper_mark_eV": -1.2}}, "states_at_the_fermi_level_per_eV_per_atom": 0.8, "mean_states_per_eV_per_atom_in_ranges_from_the_fermi_level": {"−1.5 to 0 eV": 1.1, "−0.3 to 0 eV": 0.92, "0 to 0.3 eV": 0.49, "0 to 1.5 eV": 0.25}, "shares_at_the_fermi_level_percent": {"Ru 4d": 81, "Ir 5d": 8, "Ga 4p": 7, "Ga 4s": 1, "the rest": 3}, "states_at_the_fermi_level_per_eV_per_atom_of_its_element": {"Ru 4d": 1.55, "Ir 5d": 0.72, "Ga 4s": 0.015, "Ga 4p": 0.11}}, "ground_state": {"method": "r²SCAN", "program": "our DFT code", "energy_above_hull_meV_per_atom": 5, "magnetic_order": "none"}, "notes_on_the_results": {"notes": ["Within 1.5 eV of the Fermi level the density of states, per eV and atom and averaged over about 0.1 eV, is highest (1.35) at −0.85 eV. It stays above half of that from −2.33 to +0.08 eV, which reaches beyond those 1.5 eV. Within 1.5 eV of the Fermi level it is lowest (0.16) at +1.10 eV."]}, "run_times": {"this_property": ["Our DFT code, r²SCAN single point with density of states (12 atoms, 9×9×9 k-mesh, 16×16×16 k-mesh for the density of states): 77 s on 16 vCPUs (AMD EPYC)."]}}